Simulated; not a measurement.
{"formula": "LiNi3Ge", "space_group": "Cmcm", "property": "relaxed structure and formation energy", "method": {"name": "r²SCAN", "program": "dft", "known_error": "On alloys and other crystals with few anions or none in our tests, it missed measured formation enthalpies by 0.05 eV per atom and volumes by 1.5% on average. Its competing phases and elements may have used any of our builds. Put on one zero, their energies agreed within 0.13 meV per atom in nine of ten, but about one magnetic run in fifty ended in another state."}, "notes": ["A learned potential took the relaxation's first steps, and DFT finished it. No distortion of lower symmetry was looked for, except any that an order of spins or orbitals brings, so the crystal may be unstable against one.", "The hull is built from a list of measured and predicted phases of these elements, in the same method. Most of those were relaxed by a learned potential and then loosely by DFT, which in a few left the potential's cell as it was.", "In our tests the cohesive energies of 22 transition metals missed by 0.4 eV per atom on average, and a compound carries its elements' errors in proportion.", "The states at the Fermi level are averaged over about 0.1 eV.", "A label such as Ni1 counts that element's sites, in the structure's order.", "The formation energy is relative to bcc Li, ferromagnetic fcc Ni and diamond Ge.", "Our list of phases has no other structure of this formula, so none was compared."], "structure": {"cell": {"a": 3.695, "b": 15.941, "c": 3.702}, "sites": [["Li", "4c", 0, 0.1491, 0.25], ["Ni", "4c", 0, 0.5512, 0.25], ["Ni", "4c", 0, 0.7504, 0.25], ["Ni", "4c", 0, 0.9485, 0.25], ["Ge", "4c", 0, 0.3502, 0.25]], "relaxed_in": "r²SCAN", "before_relaxation": {"source": "a calculated one from the Alexandria database", "space_group": "Cmcm", "cell": {"a": 3.745, "b": 16.1, "c": 3.748}, "sites": [["Li", "4c", 0, 0.1492, 0.25], ["Ni", "4c", 0, 0.5514, 0.25], ["Ni", "4c", 0, 0.7503, 0.25], ["Ni", "4c", 0, 0.9486, 0.25], ["Ge", "4c", 0, 0.3505, 0.25]]}}, "values": {"formation_energy_eV_per_atom": -0.23, "energy_above_hull_meV_per_atom": 35, "cohesive_energy_eV_per_atom": 4.11, "band_gap_eV": 0.0, "states_at_fermi_level_per_eV_per_atom": 0.45, "unenhanced_sommerfeld_coefficient_mJ_per_K2_per_mol_of_atoms": 1.07, "density_g_per_cm3": 7.79, "volume_Å3_per_atom": 10.9, "magnetic_order": "none", "dimensions_of_bonding": 3, "is_polar": false, "nearest_neighbours_Å": {"Li–Ni": 2.42, "Ni–Ge": 2.42}, "neighbours": {"Li": "8 Ni (4 at 2.42 and 4 at 2.45 Å) and 4 Ge at 2.62 Å [cuboctahedron]", "Ni1": "2 Li at 2.42 Å, 2 Ge at 2.43 Å and 8 Ni (4 at 2.47 and 4 at 2.62 Å) [cuboctahedron]", "Ni2": "4 Ge (2 at 2.44 and 2 at 2.45 Å), 4 Li at 2.45 Å and 4 Ni at 2.62 Å", "Ni3": "2 Li at 2.42 Å, 2 Ge at 2.42 Å and 8 Ni (4 at 2.47 and 4 at 2.62 Å) [cuboctahedron]", "Ge": "8 Ni at 2.42 to 2.45 Å and 4 Li at 2.62 Å [cuboctahedron]"}, "shortest_distances_of_other_pairs_Å": {"Li–Li": 3.69, "Ge–Ge": 3.69}, "lowest_mixture_of_other_formulas": [{"formula": "Li6Ni16Ge7", "space_group": "Fm-3m", "share_of_atoms": 0.644, "formation_energy_eV_per_atom": -0.314, "structure_is_by_analogy": true}, {"formula": "Li3Ni3Ge2", "space_group": "R3m", "share_of_atoms": 0.178, "formation_energy_eV_per_atom": -0.354, "structure_is_from": "Alexandria"}, {"formula": "Ni", "share_of_atoms": 0.178}], "energy_above_that_mixture_meV_per_atom": 35}, "notes_on_the_results": {"notes": ["The relaxed crystal is itself among the listed phases, one from Alexandria.", "Weak moments appear on a coarse mesh of k-points, but not on the finest."]}, "run_times": {"relaxation_and_ground_state": ["The learned potential PET-OMat, first guess at the structure, which DFT may not use (10 atoms): 12 s on 4 vCPUs (AMD EPYC).", "r²SCAN single point, 12 runs (10 atoms): from 11 s (320 k-points, light settings) to 46 s (320 k-points, spin-polarised, light settings) on 4 vCPUs (Intel Xeon), summing to 5.8 min.", "r²SCAN single point, 17 runs (spin-polarised): from 7 s (20 atoms, 160 k-points, light settings) to 50 s (10 atoms, 800 k-points) on 16 vCPUs, summing to 6.3 min.", "r²SCAN relaxation, 2 runs (10 atoms): 17 s (360 k-points, spin-polarised, 6 steps) and 17 s (800 k-points, 5 steps) on 16 vCPUs (Intel Xeon).", "r²SCAN single point with band energies (10 atoms, 432 k-points, bands at 351 k-points): 18 s on 16 vCPUs (Intel Xeon).", "Together these used 2.3 vCPU-hours."]}}